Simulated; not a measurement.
{"formula": "NaTiS2", "space_group": "R-3m", "property": "orbital make-up of the electronic states", "method": {"name": "r²SCAN, with Löwdin's projections of the states", "program": "our DFT code", "known_error": "In our tests on 61 crystals, our DFT code and VASP agreed within 0.05 eV on a centre and 1 point on a share nine times in ten, but another choice of orbitals often changes a share by 10 to 60% of itself, and typically moves a centre by 0.1 eV, or by 0.3 for an early metal's d and 0.7 for a metal's p."}, "notes": ["Our DFT code projects the states on free atoms' orbitals, made orthogonal by Löwdin's method, and our own script averages over energy, so counts and shares are approximate.", "A shell's centre is the mean energy of the middle 80% of its filled states, over all its element's atoms, and its marks are the means around their 10% and 90% points. Its count includes its share of the bonds, so a formally empty shell has one too.", "Energies are from the Fermi level, and states are counted down to −17 eV. A shell may have gaps between its marks, so its centre is a mean and needn't be a level. Weight in a distant band can pull a mark far out, and the centre too.", "Densities of states are of both spins, and are converged to about 5%, except beside narrow peaks and in dips. Those at the Fermi level are averaged over about 0.1 eV, so beside a steep edge they take in its tail.", "The rest of the states lies in shells that aren't named, such as most elements' outer s, or in no orbital, as between the atoms. Most metals' empty p shells aren't projected on, so their neighbours' counts and shares take in part of that weight.", "The remaining notes are on the crystal's structure and ground state.", "Without a U, r²SCAN can turn an insulating sulfide or selenide with moments into a metal, as r²SCAN did GaV₄S₈ in our tests, though most such metals had no gap in HSE06 either.", "r²SCAN can give a metal moments that are too large, or that the real one lacks, and can choose the wrong order."], "caution": "The crystal's structure or ground state is in some doubt; see the notes after the results.", "structure": {"cell": {"a": 3.587, "c": 19.765}, "sites": [["Na", "3a", 0, 0, 0], ["Ti", "3b", 0, 0, 0.5], ["S", "6c", 0, 0, 0.2374]], "relaxed_in": "r²SCAN", "starting_structure": "a calculated one from the Materials Project"}, "values": {"filled_shells": {"Ti 3d": {"electrons_per_atom": 2.7, "centre_eV": -3.05, "lower_mark_eV": null, "upper_mark_eV": -0.3}, "S 3p": {"electrons_per_atom": 4.9, "centre_eV": -4.02, "lower_mark_eV": -5.5, "upper_mark_eV": -2.6}}, "states_at_the_fermi_level_per_eV_per_atom": 0.26, "mean_states_per_eV_per_atom_in_ranges_from_the_fermi_level": {"−1.5 to 0 eV": 0.17, "−0.3 to 0 eV": 0.3, "0 to 0.3 eV": 0.35, "0 to 1.5 eV": 0.58}, "shares_at_the_fermi_level_percent": {"Ti 3d": 82, "S 3p": 15, "the rest": 3}, "states_at_the_fermi_level_per_eV_per_atom_of_its_element": {"Ti 3d": 0.86, "S 3p": 0.08}}, "ground_state": {"method": "r²SCAN", "program": "our DFT code", "energy_above_hull_meV_per_atom": 0, "magnetic_order": "antiferromagnetic", "kind_of_order_is_decided_in_this_method": false}, "notes_on_the_results": {"notes": ["Part of Ti 3d lies far down, among the s bands, which pull its lower mark down to −7.7 eV, so that isn't given as a value.", "Within 1.5 eV of the Fermi level the density of states, per eV and atom and averaged over about 0.1 eV, is highest (1.04) at +0.80 eV. It stays above half of that from +0.28 to +0.97 eV. Unaveraged, it is under 0.002, as in a gap or a very light band, from about −1.56 to −0.86 eV.", "The remaining notes are on the crystal's structure and ground state.", "The magnetic order is undecided, since the lowest states are too close to rank with confidence.", "The Ti ions lie on a symmetry axis and, by a rough count from the net moment, may have their d level partly filled, and no run started from a Jahn–Teller distortion that alternates from ion to ion. So r²SCAN could have missed a gap that needs such a distortion, or an order of the orbitals or charges."]}, "run_times": {"this_property": ["Our DFT code, r²SCAN single point with density of states (8 atoms, 11×11×11 k-mesh, 21×21×21 k-mesh for the density of states, spin-polarised): 36 s on 16 vCPUs (AMD EPYC)."]}}